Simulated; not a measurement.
{"formula": "PbIBr", "space_group": "Pnma", "property": "point defect", "of": {"defect": "O on Br's site"}, "method": {"name": "r²SCAN+rVV10 supercell at one k-point, searched from several starting structures in PBEsol, corrected for its size, and set against HSE06's band edges", "program": "VASP 6.6.1, with our DFT code for the band edges and the permittivity, and pydefect 0.10.1 for the correction", "known_error": "Twenty-four acceptors' levels were 0.26 eV from measured ones on average, and mostly too deep; formation energies were 0.5 eV off for Schottky and Frenkel pairs, nearly all in halides, and a like calculation of neutral oxygen vacancies was 0.8 eV off."}, "notes": ["Charges from +1 to −1 were calculated, in a supercell of 48 atoms whose images lie 12.4 Å apart. There, at one mean-value k-point, away from Γ, VASP relaxed ten defect structures with PBEsol, and then, with r²SCAN+rVV10, the best at each charge that the defect held. A relaxation stops, often at its first step in the second functional, once it is predicted to gain under 4 meV more in the first or 8 meV in the second, and that gain is counted. One that runs out of steps may have up to 50 meV left. The size correction (after Kumagai and Oba) uses a static permittivity of 22 to 60 by axis.", "The remaining notes are on the crystal's structure and ground state.", "Without spin–orbit coupling, the gap in r²SCAN+rVV10 of a halide of Tl or Pb is typically about 10% too narrow.", "With spin–orbit coupling a gap in r²SCAN+rVV10 is usually too narrow, so it needn't be nearer the real one than the gap without."], "caution": "Some of these results are doubtful; see the notes after them.", "structure": {"cell": {"a": 8.664, "b": 4.443, "c": 10.485}, "sites": [["Pb", "4c", 0.1639, 0.25, 0.1546], ["I", "4c", 0.0004, 0.25, 0.6708], ["Br", "4c", 0.3428, 0.25, 0.4464]], "relaxed_in": "r²SCAN+rVV10", "starting_structure": "a calculated one from the Materials Project"}, "values": {"host_band_gap_eV": 3.26, "stable_charges": [1, -1], "transition_levels": [{"charges": "+1/-1", "above_valence_band_eV": 0.66, "below_conduction_band_eV": 2.6}], "formation_energy_with_fermi_level_at_valence_band_top_eV": {"+1": 1.16, "-1": 2.48}, "formation_energy_with_fermi_level_in_mid_gap_eV": 0.85, "growth_for_these_energies": {"favours_the_defect": "most", "chemical_potentials_from_elements_at_0_K_eV": {"O": -2.78, "Br": -1.55}, "in_equilibrium_with": ["I₂ gas at 1000 K and 1 bar", "solid PbI₂ from the Materials Project", "solid Pb₉O₄Br₁₀ from the Materials Project"]}}, "ground_state": {"method": "r²SCAN+rVV10", "program": "our DFT code", "energy_above_hull_meV_per_atom": 0, "magnetic_order": "none"}, "notes_on_the_results": {"notes": ["Aligned by the mean electrostatic potential, HSE06's valence-band top lies 0.30 eV below r²SCAN+rVV10's, and its conduction-band bottom 0.11 eV above r²SCAN+rVV10's, whose gap is 2.84 eV with the supercell's settings. These values leave out spin–orbit coupling, which narrows the ground state's gap by 0.75 eV. Unless it is said below, a deep level stays put while those edges move, so its depth changes by that edge's shift.", "The level (+1/−1) takes more than one electron at once (negative U), and there the charge 0 lies 0.23 eV higher with its hole self-trapped (and its self-interaction taken out).", "At a charge of −1, it has 3 Pb at 2.27 Å, where Br had 4 Pb at 2.98 to 3.43 Å (of which 1 Pb is now 4.07 Å away), and lies 0.5 Å off the site. At a charge of +1, it has 1 I at 1.95 Å and 2 Pb at 2.39 Å, where Br had 4 Pb at 2.98 to 3.43 Å (of which 2 Pb are now 5.32 to 5.60 Å away), and lies 2.4 Å off the site.", "The following capture's numbers are only for information, and aren't settled, since one of its two states is never stable. At a charge of 0 the defect can capture an electron from the conduction-band bottom, which frees 2.82 eV. The atoms then move, by 9.7 amu^½ Å in mass-weighted distance, and give 0.77 eV to phonons, so the emission peaks at 2.05 eV. Of that relaxation, 0.20 eV is the correction for the cell's size, mostly for the ions' polarisation beyond it. The motion and its forces are only those within the cell. By the forces that set off that motion, the phonons' mean energy is 10 meV, and so the Huang–Rhys factor is 76. That makes the band 0.21 eV wide at half its height in the cold, and 0.47 eV at 300 K. The two states' parabolas cross 1.4 eV up, which is the classical barrier to capture without light. Any error in HSE06's gap passes into these energies. This capture is at the level (0/−1), 0.43 eV above the valence-band top and 2.82 eV below the conduction-band bottom. That isn't among the levels above, since the state at a charge of 0 misses being stable by 0.23 eV where it comes nearest. In that state the hole traps itself. It is shared by two I, which close from 4.26 to 3.59 Å and hold 54% and 30% of its orbital.", "With the Fermi level at the valence-band top, the formation energy is 2.05 eV at a charge of 0. By these runs that charge is never stable.", "Br₂, I₂ and O₂ are taken as no richer than at 1000 K and 1 bar, and all else is at 0 K. With the Fermi level less than 0.77 eV below the conduction-band bottom its energy is below zero, so it would form until it had pushed the Fermi level back.", "At a charge of +1 it has moved so far that it is really an interstitial beside a vacancy. Only the nearest neighbours are listed, so longer bonds may be left out. In such a compound of Pb, HSE06's gap may be too wide as well as too narrow, and the levels' depths err with it. The edges' error also passes into the formation energies of charged states, and of those with a shallow or localised carrier."]}, "run_times": {"this_property": ["Our DFT code, r²SCAN single point, 2 runs (12 atoms): 7 s (45 k-points) and 16 s (108 k-points) on 4 vCPUs (AMD EPYC).", "Our DFT code, r²SCAN single point with band energies, 3 runs (12 atoms): from 15 s (45 k-points, bands at 64 k-points) to 43 s (72 k-points, bands at 4 k-points) on 4 vCPUs, summing to 81 s.", "Our DFT code, r²SCAN single point with band energies (12 atoms, 45 k-points, bands at 27 k-points): 3 s on one H100 GPU.", "Our DFT code, HSE06 single point with band energies (12 atoms, 45 k-points, bands at 7 k-points): 3.0 min on 16 vCPUs (Intel Xeon).", "Our DFT code, r²SCAN DFPT Γ-point phonons, permittivity and Born charges with their ground state (12 atoms, 45 k-points, 84-point k-mesh for the density and further k-points of its own for the field's response): 6 s on one H100 GPU.", "Our DFT code, r²SCAN DFPT Γ-point phonons with their ground state (12 atoms, 96 k-points): 46 s on 16 vCPUs (AMD EPYC).", "pydefect, finite-size charge corrections, 18 runs: 2 to 3 s each on 4 vCPUs, summing to 42 s.", "Its runs, timed or not, include those on the perfect crystal, and any on an element, but not those behind its hull of competing phases."]}}